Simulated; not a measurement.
{"formula": "Mg4Au2Ga", "space_group": "R-3m", "property": "Bader charges", "method": {"name": "r²SCAN, with Bader's analysis of the density", "program": "our DFT code", "known_error": "In our tests on over 100 crystals, our DFT code's and VASP's mean charges of an element differed by 0.01 e in the median, and by about 0.3 e at most, in perchlorates, where our DFT code's match a calculation with all the electrons."}, "notes": ["A Bader charge is not an oxidation state: in a salt it's usually smaller, and in an alloy it also counts how the atoms share the space.", "Our own script averages the atoms' charges, and gives any maximum of the density on a bond between two like atoms of a non-metal or metalloid to those atoms.", "Electrons between the atoms, as in an electride, count as an atom's unless the density has a maximum there.", "The values leave out spin–orbit coupling."], "structure": {"cell": {"a": 4.579, "c": 22.456}, "sites": [["Mg", "6c", 0, 0, 0.1287], ["Mg", "6c", 0, 0, 0.38], ["Au", "6c", 0, 0, 0.25], ["Ga", "3a", 0, 0, 0]], "relaxed_in": "r²SCAN", "starting_structure": "a calculated one from the Alexandria database"}, "values": {"mean_charges_e": {"Mg": 1.55, "Au": -2.58, "Ga": -1.05}, "mean_basin_volumes_Å3": {"Mg": 6.8, "Au": 41.7, "Ga": 25.4}}, "ground_state": {"method": "r²SCAN", "program": "our DFT code", "energy_above_hull_meV_per_atom": 34, "magnetic_order": "none"}, "run_times": {"this_property": ["Our DFT code, r²SCAN single point with Bader charges (7 atoms, 864 k-points): 23 s on 4 vCPUs (Intel Xeon)."]}}